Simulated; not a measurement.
{"formula": "Hf4C2TeS", "space_group": "P-6m2", "property": "electric field gradients and quadrupole couplings", "method": {"name": "r²SCAN", "program": "dft", "known_error": "In our tests on 74 crystals, 83 quadrupole couplings of various elements lay typically 10% from the measured ones, and within 25% four times in five, though small ones can be far off."}, "notes": ["The gradients are for atoms at rest. Vzz is the tensor's principal value of largest size. A coupling is the size of eQVzz/h, for the isotope's tabulated quadrupole moment Q (Stone, IAEA, INDC(NDS)-0833, 2021). A site's number counts its element's sites in the structure's order.", "Spin–orbit coupling is left out, which can move the gradients at and beside Hf and Te. In our tests it moved some heavy elements' by next to nothing, and Bi's in Bi₂Se₃ by over half."], "caution": "Some of these results are doubtful; see the notes after them.", "values": {"sites": {"Hf1": {"Vzz_1e21_V_per_m2": 4.5, "asymmetry": 0.0, "isotope": "177Hf", "quadrupole_coupling_size_MHz": 366, "highest_NQR_line_MHz": 78.5}, "Hf2": {"Vzz_1e21_V_per_m2": 8.28, "asymmetry": 0.0, "isotope": "177Hf", "quadrupole_coupling_size_MHz": 675, "highest_NQR_line_MHz": 145}, "C": {"Vzz_1e21_V_per_m2": 0.23, "asymmetry": 0.0}, "Te": {"Vzz_1e21_V_per_m2": 16.2, "asymmetry": 0.0}, "S": {"Vzz_1e21_V_per_m2": 2.08, "asymmetry": 0.0, "Vzz_axis": "along c", "isotope": "33S", "quadrupole_coupling_size_MHz": 3.49, "highest_NQR_line_MHz": 1.75}}}, "structure": {"cell": {"a": 3.45, "c": 12.562}, "sites": [["Hf", "2g", 0, 0, 0.3569], ["Hf", "2h", "1/3", "2/3", 0.1707], ["C", "2i", "2/3", "1/3", 0.2649], ["Te", "1a", 0, 0, 0], ["S", "1d", "1/3", "2/3", 0.5]], "relaxed_in": "r²SCAN", "starting_structure": "a calculated one from the Open Quantum Materials Database"}, "ground_state": {"method": "r²SCAN", "program": "dft", "energy_above_hull_meV_per_atom": 26, "magnetic_order": "none"}, "notes_on_the_results": {"notes": ["By Löwdin's projections, S's p orbital along the axis of Vzz holds 1.53 electrons, and the two across it 1.57 each on average. These counts move charge from anions to cations, so they compare only between sites with like neighbours, and to about 0.03 electron. In our tests an imbalance of under 0.2 electron followed the gradient poorly.", "At Hf1, Hf2, C and Te, a coarser mesh of k-points may change the gradient by up to a quarter, or by 0.04 × 10²¹ V/m² where it is small."]}, "run_times": {"this_property": ["r²SCAN single point with electric field gradients (8 atoms, 4,032 k-points): 21 s on 16 vCPUs (AMD EPYC).", "r²SCAN single point with electric field gradients (8 atoms, 1,620 k-points): 36 s on 4 vCPUs (AMD EPYC).", "r²SCAN single point (8 atoms, 784 k-points): 35 s on 4 vCPUs (AMD EPYC).", "Together these used 10 vCPU-minutes."]}}